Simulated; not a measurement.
{"material": "amorphous Al₅₉Sc₄₁ oxynitride with 8% N", "family": "amorphous high-κ oxides", "design": {"base": "Al", "second": "Sc", "second_percent": 41, "third": null, "third_percent": 0, "fourth": null, "fourth_percent": 0, "nitrogen": 8}, "nominal_atomic_percent": {"Al": 24.16, "N": 4.72, "O": 54.33, "Sc": 16.79}, "method": "One cell of this glass, which learned potentials quenched from the melt and DFT then relaxed. One cell's values scatter about the glass's. Springs kept the hot anions from pairing. So fast a quench leaves more disorder than a real glass has, and the composition may really crystallise or unmix. VASP then calculated the cells in r²SCAN+rVV10 at one k-point, without spin. A cell counts as relaxed if no force is over 0.15 eV/Å. A learned potential proposes how the ions follow a strain or a field, and directions in which it slides are pinned. That can leave one cell's modulus a fifth too high. The moduli are Voigt's averages, an upper bound. Neighbours are counted within 1.32 times the cation's usual distance to its three nearest anions, and their means are over the cations. The mean bond length averages each kind of bond's median. The formation energy is from the elements' crystals and molecules, whose runs had their own cutoff and k-meshes, with no correction. The electrons' responses are plain r²SCAN's. The spectrum is of independent electrons on a finer mesh, with the empty bands raised by HSE06's shift. Tauc's line is fitted where α is 30,000 to 200,000 per cm, and no gap is given where it ends well below the cells' lowest transitions. The index is at 633 nm, from ε∞ in a finite field, with that spectrum's dispersion.", "check_against_measurements": {"summary": "Against measurements on dense films and bulk glasses of oxides and oxynitrides, this method's mean error, and its root-mean-square error in a change, were: density 1% low and 5% (45 cases); Young's modulus 18% low and 21% (29 cases); index 1% high and 3% (34 cases); dielectric constant κ 3% low and 37% (76 cases); Tauc gap 13% low and 23% (31 cases, and 1 with no value). Over amorphous materials of all sorts, they were 1% high and 2% for 50 bond lengths, and 1% high and 13% for 53 coordination numbers. No formation energy or thermal conductivity was compared.", "properties": {"density": {"bar": "met", "least_change_taken_as_resolved": "12%"}, "Young's modulus": {"bar": "missed, with an error in a change of 21% (23% among films), against a bar of 11% and 64% for predicting no change", "least_change_taken_as_resolved": "26%"}, "refractive index": {"bar": "missed, with an error in a change of 4.1% among films, against a bar of 3.5% and 19% for predicting no change", "least_change_taken_as_resolved": "7%"}, "dielectric constant κ": {"bar": "missed, with an error in a change of 37% (45% among films), against a bar of 15% and 90% for predicting no change", "least_change_taken_as_resolved": "57%"}, "Tauc gap": {"bar": "missed, with an error in a change of 23%, against a bar of 9% and 39% for predicting no change", "least_change_taken_as_resolved": "26%"}, "mean bond length": {"bar": "missed, with an error in a change of 2.7% among films, against a bar of 2% and 22% for predicting no change", "least_change_taken_as_resolved": "4%"}, "mean coordination number": {"bar": "missed, with an error in a change of 13% (15% among films), against a bar of 10% and 69% for predicting no change", "least_change_taken_as_resolved": "17%"}}}, "atoms_in_the_cell": {"Al": 24, "N": 4, "O": 54, "Sc": 16}, "density_g_per_cm3": 3.555, "youngs_modulus_gpa": 161.441, "mean_coordination": 5.175, "mean_bond_length_angstrom": 1.971, "formation_energy_ev_per_atom": -3.327, "bulk_modulus_gpa": 111.308, "shear_modulus_gpa": 64.152, "failures": [], "structure_from_the_learned_potential": {"cubic_cell_side_angstrom": 10.226, "positions_angstrom": {"Al": [[10.2, 8.954, 3.958], [3.172, 6.957, 1.116], [4.339, 9.975, 6.749], [6.254, 4.131, 2.309], [6.78, 8.773, 7.728], [1.775, 9.333, 9.257], [0.314, 3.256, 2.757], [9.511, 8.391, 7.073], [6.933, 1.608, 7.127], [10.157, 0.872, 1.157], [7.824, 7.611, 9.824], [1.562, 5.807, 2.985], [7.492, 6.341, 6.636], [9.706, 1.115, 5.509], [9.324, 0.278, 8.606], [9.926, 6.009, 5.597], [1.862, 1.457, 7.229], [4.358, 4.359, 10.01], [5.087, 7.301, 4.884], [4.119, 4.981, 3.693], [6.819, 4.903, 8.667], [1.413, 2.984, 9.682], [8.034, 1.337, 3.203], [7.25, 9.451, 4.917]], "N": [[6.769, 6.737, 8.571], [0.757, 2.477, 1.15], [8.259, 9.008, 8.73], [8.854, 10.209, 4.329]], "O": [[9.432, 6.507, 7.319], [9.747, 10.2, 6.907], [1.71, 7.41, 2.258], [5.037, 9.038, 8.266], [7.146, 7.925, 1.226], [0.573, 1.844, 8.515], [0.01, 7.837, 5.452], [4.027, 6.087, 10.031], [9.375, 7.713, 2.905], [2.639, 6.452, 7.335], [2.54, 3.08, 7.457], [8.413, 1.238, 1.432], [7.716, 8.153, 6.255], [8.513, 2.174, 6.311], [3.137, 3.104, 10.182], [1.106, 1.737, 5.695], [5.805, 5.53, 3.376], [4.142, 8.548, 5.793], [0.546, 4.484, 9.237], [4.572, 3.388, 2.862], [1.263, 5.771, 4.72], [3.804, 4.09, 5.248], [2.747, 0.0, 0.314], [10.114, 4.27, 6.18], [1.867, 3.325, 3.537], [9.363, 2.545, 3.838], [3.6, 6.614, 4.307], [0.159, 9.975, 10.001], [1.926, 7.68, 10.086], [6.434, 10.203, 6.469], [7.772, 5.016, 1.842], [5.785, 3.702, 0.606], [5.703, 6.393, 6.243], [8.047, 3.947, 9.532], [3.661, 0.913, 2.917], [6.371, 8.133, 3.963], [8.26, 5.796, 4.918], [7.586, 4.541, 7.098], [5.802, 0.523, 0.666], [0.52, 9.875, 2.281], [4.15, 8.299, 1.819], [4.009, 1.269, 5.932], [3.075, 5.344, 2.144], [6.434, 0.384, 3.616], [1.765, 9.168, 4.349], [6.962, 2.842, 3.344], [8.101, 1.576, 8.619], [2.792, 0.081, 7.923], [5.557, 1.791, 8.389], [0.88, 8.409, 7.974], [6.178, 2.676, 5.84], [5.077, 4.532, 8.367], [0.178, 4.97, 2.304], [9.394, 6.772, 10.222]], "Sc": [[0.144, 8.1, 1.204], [2.608, 9.507, 2.567], [4.472, 3.159, 6.896], [2.946, 2.529, 2.013], [1.034, 6.488, 8.55], [9.314, 3.453, 7.856], [4.569, 6.683, 8.02], [2.254, 7.595, 5.536], [7.887, 3.694, 5.095], [9.324, 4.87, 0.597], [1.786, 3.73, 5.535], [6.979, 2.035, 0.015], [7.633, 6.679, 2.968], [5.066, 1.854, 4.188], [4.399, 0.427, 9.537], [5.883, 9.228, 2.041]]}}, "structure_relaxed_by_dft": {"cubic_cell_side_angstrom": 10.222, "positions_angstrom": {"Al": [[10.198, 8.952, 3.957], [3.174, 6.952, 1.119], [4.354, 9.972, 6.745], [6.253, 4.125, 2.314], [6.778, 8.751, 7.736], [1.77, 9.332, 9.26], [0.309, 3.259, 2.76], [9.503, 8.395, 7.071], [6.928, 1.6, 7.126], [10.151, 0.874, 1.158], [7.834, 7.613, 9.821], [1.556, 5.818, 2.99], [7.49, 6.345, 6.636], [9.699, 1.123, 5.495], [9.333, 0.29, 8.597], [9.924, 6.012, 5.595], [1.871, 1.444, 7.218], [4.364, 4.351, 10.01], [5.085, 7.297, 4.871], [4.113, 4.98, 3.693], [6.82, 4.906, 8.666], [1.419, 2.981, 9.658], [8.025, 1.333, 3.203], [7.243, 9.444, 4.924]], "N": [[6.777, 6.743, 8.559], [0.748, 2.492, 1.14], [8.261, 9.018, 8.733], [8.842, 10.201, 4.323]], "O": [[9.429, 6.503, 7.312], [9.737, 10.203, 6.894], [1.716, 7.413, 2.249], [5.033, 9.014, 8.258], [7.167, 7.924, 1.231], [0.571, 1.837, 8.502], [0.016, 7.837, 5.453], [4.03, 6.079, 10.032], [9.392, 7.696, 2.907], [2.643, 6.459, 7.336], [2.538, 3.074, 7.468], [8.405, 1.232, 1.43], [7.721, 8.156, 6.257], [8.503, 2.174, 6.302], [3.138, 3.103, 10.176], [1.105, 1.743, 5.689], [5.806, 5.527, 3.385], [4.141, 8.558, 5.768], [0.543, 4.48, 9.224], [4.569, 3.392, 2.862], [1.265, 5.775, 4.726], [3.801, 4.082, 5.243], [2.741, 10.221, 0.325], [10.099, 4.267, 6.165], [1.863, 3.333, 3.539], [9.364, 2.528, 3.84], [3.595, 6.612, 4.3], [0.163, 9.983, 9.996], [1.942, 7.678, 10.079], [6.413, 10.193, 6.471], [7.771, 5.002, 1.847], [5.786, 3.694, 0.61], [5.7, 6.406, 6.242], [8.043, 3.951, 9.527], [3.654, 0.926, 2.918], [6.379, 8.127, 3.963], [8.256, 5.799, 4.914], [7.578, 4.539, 7.095], [5.789, 0.522, 0.669], [0.516, 9.873, 2.284], [4.165, 8.293, 1.811], [3.996, 1.274, 5.95], [3.068, 5.338, 2.144], [6.425, 0.384, 3.626], [1.764, 9.159, 4.336], [6.954, 2.833, 3.344], [8.101, 1.585, 8.609], [2.795, 0.072, 7.924], [5.552, 1.776, 8.391], [0.869, 8.412, 7.98], [6.172, 2.672, 5.844], [5.085, 4.527, 8.37], [0.176, 4.973, 2.313], [9.405, 6.766, 10.214]], "Sc": [[0.14, 8.105, 1.204], [2.615, 9.507, 2.558], [4.472, 3.164, 6.897], [2.938, 2.544, 2.009], [1.028, 6.496, 8.556], [9.308, 3.456, 7.849], [4.563, 6.682, 8.023], [2.255, 7.6, 5.533], [7.873, 3.699, 5.094], [9.329, 4.86, 0.598], [1.781, 3.728, 5.535], [6.972, 2.024, 0.011], [7.638, 6.669, 2.97], [5.047, 1.854, 4.187], [4.392, 0.409, 9.537], [5.896, 9.227, 2.047]]}}, "run_times": ["melt and quench on the learned potential PET-MAD-S 1.6 (with VASP's single points, to correct its pressure), 6 runs (98 to 100 atoms): 3,617 to 15,554 s each on 4 vCPUs (AMD EPYC, Intel Xeon).", "r²SCAN+rVV10 relaxation in VASP, 6 runs (98 to 100 atoms): 293 to 746 s each on 16 vCPUs (AMD EPYC, Intel Xeon).", "r²SCAN response to a field in VASP, 4 runs (98 to 100 atoms): 1,163 to 2,243 s each on 16 vCPUs (AMD EPYC, Intel Xeon).", "r²SCAN+rVV10 force constants in VASP, 4 runs (98 to 100 atoms): 556 to 1,185 s each on 16 vCPUs (AMD EPYC, Intel Xeon).", "r²SCAN+rVV10 elastic constants in VASP, 6 runs (98 to 100 atoms): 806 to 2,396 s each on 16 vCPUs (AMD EPYC, Intel Xeon).", "HSE06 levels in VASP, 4 runs (98 to 100 atoms): 118 to 277 s each on 16 vCPUs (AMD EPYC, Intel Xeon).", "r²SCAN optical spectrum in VASP, 4 runs (98 to 100 atoms): 674 to 875 s each on 16 vCPUs (AMD EPYC, Intel Xeon)."]}